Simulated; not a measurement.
{"formula": "BiInTeO6", "space_group": "P-31c", "property": "refractive index and optical absorption", "method": {"name": "r²SCAN with spin–orbit coupling, by independent particles, with the shift that would give HSE06's gap without the coupling, and without excitons, local fields or phonons", "program": "dft", "known_error": "In our tests it missed 15 measured gaps of compounds of Tl, Pb or Bi by 0.4 eV on average, mostly too low, and eight refractive indices were 4% too high."}, "notes": ["Each transition is smeared by 0.1 eV, which limits how well an onset is placed.", "The remaining notes are on the crystal's structure and ground state.", "With spin–orbit coupling a gap in r²SCAN is usually too narrow, so it needn't be nearer the real one than the gap without."], "values": {"refractive_index_at_long_wavelengths": 2.16, "electronic_permittivity": 4.68, "refractive_index_at_589_nm": 2.26, "refractive_index_at_589_nm_by_polarisation": {"across c": 2.27, "along c": 2.25}, "birefringence_at_long_wavelengths": 0.025, "birefringence_at_589_nm": 0.018, "abbe_number": 15, "onset_of_direct_absorption_at_1_per_μm_eV": 3.32, "onset_above_band_gap_eV": 0.34, "onset_of_direct_absorption_at_10_per_μm_eV": 3.63, "direct_absorption_at_589_nm_per_μm": 0, "efficiency_of_an_ideal_solar_cell_0.5_μm_thick_by_direct_absorption_percent": 1.9}, "structure": {"cell": {"a": 5.42, "c": 9.764}, "sites": [["Bi", "2b", 0, 0, 0], ["In", "2c", "1/3", "2/3", 0.25], ["Te", "2d", "2/3", "1/3", 0.25], ["O", "12i", 0.0312, 0.378, 0.6386]], "relaxed_in": "r²SCAN", "starting_structure": "a calculated one from the Alexandria database"}, "ground_state": {"method": "r²SCAN", "program": "dft", "energy_above_hull_meV_per_atom": 22, "magnetic_order": "none"}, "notes_on_the_results": {"notes": ["Every transition is moved up by 0.74 eV, which without the coupling would make the least direct gap 3.68 eV, as in HSE06. The coupling narrows r²SCAN's least direct gap by 0.35 eV, to 2.58 eV, which the shift makes 3.32 eV. It narrows r²SCAN's band gap by 0.36 eV, and the same change turns the 3.34 eV in HSE06 into 2.98 eV.", "All polarisations reach 1 per μm together, at 3.32 eV.", "Up to 10 eV, the mean ε₂, smoothed, has peaks of 3.3 at 4.0 eV, 4.5 at 6.3 eV and 3.8 at 7.5 eV.", "Sunlight (AM1.5G) offers 2.0 mA/cm² above the band gap of 2.98 eV, of which a film 500 nm thick on a mirror, with no reflection at its front, absorbs 0.8 by direct transitions. With only the radiative loss of a perfect absorber with that gap, a film's efficiency would be 1.9%. With so indirect a gap a real film also absorbs with a phonon's help, as silicon does, and could be far more efficient.", "Without the coupling, by the same functional and shift, absorption would reach 1 per μm at 3.71 eV, which is 0.37 eV above its band gap of 3.34 eV; the spread between polarisations would be 0.24 eV; the index at 589 nm would be 2.19; the Abbe number would be 20.1; a film's efficiency would be 0.5%.", "The remaining notes are on the crystal's structure and ground state.", "Without spin–orbit coupling, a wide gap in r²SCAN of an oxide of Bi is typically within about 10% of the measured edge of absorption."]}, "run_times": {"this_property": ["r²SCAN single point (18 atoms, 48 k-points): 10 s on 4 vCPUs (AMD EPYC).", "HSE06 single point with band energies (18 atoms, 48 k-points, bands at 4 k-points): 32 s on 16 vCPUs (AMD EPYC).", "r²SCAN+SOC single point with band energies (18 atoms, 48 k-points, with a search for the band edges over many further k-points): 15 s on 16 vCPUs (AMD EPYC).", "r²SCAN+SOC single point with independent-particle optics (18 atoms, 75 k-points, 4,800-point k-mesh for the optics, 108 empty bands): 28 min on 32 vCPUs (AMD EPYC).", "r²SCAN single point with independent-particle optics (18 atoms, 75 k-points, 4,800-point k-mesh for the optics, 54 empty bands): 3.1 min on 16 vCPUs (AMD EPYC).", "r²SCAN single point with independent-particle optics (18 atoms, 75 k-points, 54 empty bands): 11 min on 4 vCPUs (AMD EPYC).", "Together these used 17 vCPU-hours."]}}